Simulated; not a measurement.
{"formula": "Fr2InBr5", "space_group": "I4mm", "property": "refractive index and optical absorption", "method": {"name": "r²SCAN+rVV10 by independent particles, moved to HSE06's gap, without excitons, local fields, phonons or spin–orbit coupling", "program": "dft", "known_error": "In our tests on 54 crystals with direct gaps over 1.2 eV, it missed the refractive index measured below the gap by 3% on average, while Abbe numbers were about a quarter too high, and absorption near the edge was often only half the measured."}, "notes": ["The onsets share the error of HSE06's gap. In our tests on 31 oxides and halides of Zn, Cd, Ga, In, Ge, Sn or Sb, HSE06's gap was nearly always narrower than the measured one, by 0.55 eV on average.", "The remaining notes are on the crystal's structure and ground state.", "Nearly all the compounds of Fr from which the hull is built are copies of like elements' compounds, so a missing competing phase is likelier than usual.", "The gap of a halide in r²SCAN+rVV10 is typically 25 to 35% too narrow, by our tests."], "caution": "Some of these results are doubtful; see the notes after them.", "structure": {"cell": {"a": 7.965, "c": 10.392}, "sites": [["Fr", "4b", 0, 0.5, 0], ["In", "2a", 0, 0, 0.2045], ["Br", "2a", 0, 0, 0.96], ["Br", "8c", 0.23, 0.23, 0.2548]], "relaxed_in": "r²SCAN+rVV10", "starting_structure": "a guess, made by putting other elements into another crystal's structure, with its cell estimated from like compounds, by learned potentials and a fit to DFT's volumes"}, "values": {"refractive_index_at_long_wavelengths": 1.77, "electronic_permittivity": 3.13, "refractive_index_at_589_nm": 1.81, "refractive_index_at_589_nm_by_polarisation": {"across c": 1.83, "along c": 1.77}, "birefringence_at_long_wavelengths": 0.044, "birefringence_at_589_nm": 0.052, "abbe_number": 26, "onset_of_direct_absorption_at_1_per_μm_eV": 3.84, "onset_above_band_gap_eV": 0.16, "onset_of_direct_absorption_at_10_per_μm_eV": 4.47, "direct_absorption_at_589_nm_per_μm": 0, "efficiency_of_an_ideal_solar_cell_0.5_μm_thick_by_direct_absorption_percent": 0.2}, "ground_state": {"method": "r²SCAN+rVV10", "program": "dft", "energy_above_hull_meV_per_atom": 35, "magnetic_order": "none"}, "notes_on_the_results": {"notes": ["Every transition is moved up by 0.73 eV, which makes the least direct gap 3.68 eV, as in HSE06. That is also its band gap.", "The transition across r²SCAN+rVV10's least direct gap, at Γ, is forbidden or nearly so: its Kane energy 2|p|²/m is under 0.01 eV. The first transition at that point whose mean Kane energy is 1 eV or more lies 0.14 eV higher.", "Some polarisation reaches 1 per μm at 3.83 eV, and at 4.09 eV all of them do, a spread of 0.26 eV. By axis, it is first reached at 3.83 eV across c and 4.09 eV along c.", "Up to 11 eV, the mean ε₂, smoothed by 0.1 eV, has peaks of 1.5 at 4.8 eV, 2.7 at 6.8 eV and 4.5 at 8.2 eV.", "Spin–orbit coupling, which is left out, narrows the least direct gap by 0.09 eV, and may move the onsets by as much."]}, "run_times": {"this_property": ["HSE06 single point with band energies (8 atoms, 3×3×3 k-mesh, bands at 4 k-points): 21 s on 16 vCPUs (Intel Xeon).", "r²SCAN+rVV10 single point with independent-particle optics, 2 runs (8 atoms, 75 k-points): 83 s (1 k-point for the optics, 22 empty bands) and 6.5 min (56 empty bands, k·p interpolation between the k-points) on 4 vCPUs (Intel Xeon).", "Together these used 37 vCPU-minutes."]}}